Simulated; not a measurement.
{"formula": "K2LaBiS4", "space_group": "P2/m", "property": "spin–orbit splittings at the band edges", "method": {"name": "r²SCAN with spin–orbit coupling", "program": "dft", "known_error": "In our tests on 11 semiconductors with no atom heavier than tellurium, r²SCAN's split-off energies were typically 5% under the measured ones (in Carrier and Wei, arXiv:cond-mat/0403409), while its gaps are usually too narrow, and its spin splittings have had only one test against measurement (Sakano et al., arXiv:1205.3005)."}, "notes": ["The bands, and so the gap, were made self-consistent with spin–orbit coupling, with no atom moved.", "The crystal has an inversion, which with time reversal keeps every level twofold, so no band's spins are split.", "Coordinates of k are in the reciprocal axes of the conventional cell.", "The remaining notes are on the crystal's structure and ground state.", "Without spin–orbit coupling, the gap in r²SCAN+rVV10 of a compound of Pb, Bi or Po can be far wider than the real one, as it is in PbTe and Bi₂Te₃.", "With spin–orbit coupling a gap in r²SCAN+rVV10 is usually too narrow, so it needn't be nearer the real one than the gap without."], "structure": {"cell": {"a": 7.253, "b": 4.194, "c": 7.68, "beta": 108.34}, "sites": [["K", "1a", 0, 0, 0], ["K", "1e", 0.5, 0.5, 0], ["La", "1f", 0, 0.5, 0.5], ["Bi", "1g", 0.5, 0, 0.5], ["S", "2m", 0.2419, 0, 0.7133], ["S", "2n", 0.2661, 0.5, 0.2868]], "relaxed_in": "r²SCAN+rVV10", "starting_structure": "a calculated one from the Alexandria database"}, "values": {"r²SCAN_gap_without_the_coupling_eV": 2.41, "r²SCAN_gap_with_the_coupling_eV": 1.96, "valence_top_at": "zone-boundary point k = (0, 0.5, 0.5)", "conduction_bottom_at": "zone-boundary point k = (0, 0, 0.5)", "valence_spin_splitting_meV": 0, "valence_spin_splitting_coefficient_α_eV_Å": 0, "conduction_spin_splitting_meV": 0, "conduction_spin_splitting_coefficient_α_eV_Å": 0}, "ground_state": {"method": "r²SCAN+rVV10", "program": "dft", "energy_above_hull_meV_per_atom": 0, "magnetic_order": "none"}, "notes_on_the_results": {"notes": ["Without the coupling, neither edge is a threefold level that lies clear of the other bands, so no split-off energy is given."]}, "run_times": {"this_property": ["r²SCAN single point, 2 runs (8 atoms): 8 s (168 k-points) and 9 s (48 k-points) on 4 vCPUs.", "r²SCAN single point with band energies, 2 runs (8 atoms, 48 k-points): 23 s (bands at 113 k-points) and 25 s (bands at 54 k-points) on 4 vCPUs (Intel Xeon).", "r²SCAN+SOC single point with band energies (8 atoms, 48 k-points, with a search for the band edges over many further k-points): 10 s on 16 vCPUs (AMD EPYC).", "Together these used 7.0 vCPU-minutes."]}}